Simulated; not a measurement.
{"formula": "BaAu4Si", "space_group": "Cmcm", "property": "orbital make-up of the electronic states", "method": {"name": "r²SCAN, with Löwdin's projections of the states", "program": "our DFT code", "known_error": "In our tests on 61 crystals, our DFT code and VASP agreed within 0.05 eV on a centre and 1 point on a share nine times in ten, but another choice of orbitals often changes a share by 10 to 60% of itself, and typically moves a centre by 0.1 eV, or by 0.3 for an early metal's d and 0.7 for a metal's p."}, "notes": ["Our DFT code projects the states on free atoms' orbitals, made orthogonal by Löwdin's method, and our own script averages over energy, so counts and shares are approximate.", "A shell's centre is the mean energy of the middle 80% of its filled states, over all its element's atoms, and its marks are the means around their 10% and 90% points. Its count includes its share of the bonds, so a formally empty shell has one too.", "Energies are from the Fermi level, and states are counted down to −12 eV, or −17 for Ba 5p and Si 3p. A shell may have gaps between its marks, so its centre is a mean and needn't be a level. Weight in a distant band can pull a mark far out, and the centre too.", "Densities of states are of both spins, and are converged to about 5%, except beside narrow peaks and in dips. Those at the Fermi level are averaged over about 0.1 eV, so beside a steep edge they take in its tail.", "The rest of the states lies in shells that aren't named, such as most elements' outer s, or in no orbital, as between the atoms. Most metals' empty p shells aren't projected on, so their neighbours' counts and shares take in part of that weight.", "The empty d shell of Ba is projected on for the shares, and not for the counts.", "The d shell of Ba is wide enough to take in part of the neighbours' states, so its weight at the Fermi level can be too high.", "These states are calculated without spin–orbit coupling, which would split Au 5d and Ba 5p."], "structure": {"cell": {"a": 4.635, "b": 20.242, "c": 5.793}, "sites": [["Ba", "4c", 0, 0.3771, 0.25], ["Au", "4a", 0, 0, 0], ["Au", "4c", 0, 0.5543, 0.25], ["Au", "8f", 0, 0.2091, 0.0029], ["Si", "4c", 0, 0.1065, 0.25]], "relaxed_in": "r²SCAN", "starting_structure": "a calculated one from the Alexandria database"}, "values": {"filled_shells": {"Ba 5p": {"electrons_per_atom": 6.0, "centre_eV": -13.57, "lower_mark_eV": -13.7, "upper_mark_eV": -12.5}, "Au 5d": {"electrons_per_atom": 9.7, "centre_eV": -4.67, "lower_mark_eV": -6.1, "upper_mark_eV": -3.2}, "Si 3p": {"electrons_per_atom": 3.2, "centre_eV": -3.82, "lower_mark_eV": -7.1, "upper_mark_eV": -0.6}}, "states_at_the_fermi_level_per_eV_per_atom": 0.29, "mean_states_per_eV_per_atom_in_ranges_from_the_fermi_level": {"−1.5 to 0 eV": 0.34, "−0.3 to 0 eV": 0.22, "0 to 0.3 eV": 0.34, "0 to 1.5 eV": 0.37}, "shares_at_the_fermi_level_percent": {"Si 3p": 26, "Ba 5d": 22, "Au 5d": 16, "the rest": 36}, "states_at_the_fermi_level_per_eV_per_atom_of_its_element": {"Ba 5d": 0.39, "Au 5d": 0.069, "Si 3p": 0.45}}, "ground_state": {"method": "r²SCAN", "program": "our DFT code", "energy_above_hull_meV_per_atom": 95, "magnetic_order": "none"}, "notes_on_the_results": {"notes": ["Within 1.5 eV of the Fermi level the density of states, per eV and atom and averaged over about 0.1 eV, is highest (0.45) at −0.75 eV. Within 1.5 eV of the Fermi level it is lowest (0.20) at −0.25 eV."]}, "run_times": {"this_property": ["Our DFT code, r²SCAN single point with density of states, 2 runs (12 atoms, 384 k-points, 2,700-point k-mesh for the density of states): 1.8 to 2.2 min each on 16 vCPUs (Intel Xeon).", "Of these, the runs added for the analysis of the shells (methods run: r²SCAN) used 35 vCPU-minutes.", "Of these, the runs added for the analysis of the Fermi level (methods run: r²SCAN) used 29 vCPU-minutes.", "A calculation may also rest on runs that weren't added for it."]}}